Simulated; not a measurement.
{"formula": "Ba2CuAu3Sb4", "space_group": "P-4m2", "property": "Mössbauer parameters", "of": {"nucleus": "121Sb"}, "method": {"name": "r²SCAN+rVV10", "program": "dft", "known_error": "In our tests its isomer shifts missed 16 measured ones by 0.5 mm/s on average, and its quadrupole couplings missed 83 measured ones of various elements, three of them Sb's, by 10% in the median."}, "notes": ["The parameters are for atoms at rest. Velocities are for the γ ray of 37.13 keV. The coupling is eQVzz, for the ground level's tabulated quadrupole moment Q of −543 mb (Stone, IAEA, INDC(NDS)-0833, 2021). A site's number counts its element's sites in the structure's order.", "The isomer shift is against InSb, from the density at the nucleus by a straight line that is fitted to the measured shifts of 16 sites. In our tests that line put InSb itself at +0.47 mm/s, and not at zero. How well it ranks similar crystals hasn't been tested.", "Spin–orbit coupling is left out, which can move the gradients at and beside Au and Sb. In our tests it moved some heavy elements' by next to nothing, and Bi's in Bi₂Se₃ by over half."], "structure": {"cell": {"a": 4.816, "c": 11.097}, "sites": [["Ba", "2g", 0, 0.5, 0.2391], ["Cu", "1a", 0, 0, 0], ["Au", "1b", 0.5, 0.5, 0], ["Au", "2g", 0, 0.5, 0.6341], ["Sb", "1c", 0.5, 0.5, 0.5], ["Sb", "1d", 0, 0, 0.5], ["Sb", "2g", 0, 0.5, 0.8779]], "relaxed_in": "r²SCAN+rVV10", "starting_structure": "a calculated one from the Alexandria database"}, "values": {"sites": {"Sb1": {"isomer_shift_mm_per_s": -2.04, "quadrupole_coupling_mm_per_s": 10.36, "Vzz_1e21_V_per_m2": -23.6, "asymmetry": 0, "Vzz_axis": "along c"}, "Sb2": {"isomer_shift_mm_per_s": -2.05, "quadrupole_coupling_mm_per_s": 10.45, "Vzz_1e21_V_per_m2": -23.8, "asymmetry": 0, "Vzz_axis": "along c"}, "Sb3": {"isomer_shift_mm_per_s": 0.96, "quadrupole_coupling_mm_per_s": 4.19, "Vzz_1e21_V_per_m2": -9.56, "asymmetry": 0.29, "Vzz_axis": "at right angles to c"}}, "mean_isomer_shift_mm_per_s": -0.54}, "ground_state": {"method": "r²SCAN+rVV10", "program": "dft", "energy_above_hull_meV_per_atom": 28, "magnetic_order": "none"}, "notes_on_the_results": {"notes": ["By Löwdin's projections, Sb1's valence shell holds 1.75 s and 3.48 p electrons, of which the p orbital along the axis of Vzz holds 1.32 electrons, and the two across it 1.08 each on average; Sb2's valence shell holds 1.75 s and 3.48 p electrons, of which the p orbital along the axis of Vzz holds 1.32 electrons, and the two across it 1.08 each on average; Sb3's valence shell holds 1.62 s and 3.84 p electrons, of which the p orbital along the axis of Vzz holds 1.34 electrons, and the two across it 1.25 each on average. These counts move charge from anions to cations, so they compare only between sites with like neighbours, and to about 0.03 electron. In our tests such counts followed large changes of a gradient, but not always those of about 10%. In a few test crystals an s electron was worth about −19 mm/s of shift, and a p electron +1."]}, "run_times": {"this_property": ["r²SCAN+rVV10 single point with electric field gradients, 2 runs (10 atoms): 23 s (726 k-points) and 36 s (1,440 k-points) on 16 vCPUs (AMD EPYC).", "r²SCAN+rVV10 single point (10 atoms, 384 k-points): 54 s on 4 vCPUs (AMD EPYC).", "Together these used 19 vCPU-minutes."]}}